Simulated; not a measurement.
{"formula": "Sr3CaY3Te8", "space_group": "R-3m", "property": "optical response and colour of a metal", "method": {"name": "r²SCAN+rVV10", "program": "dft", "known_error": "In our tests on 21 metals, its reflectance near 633 nm missed the measured one by 4 percentage points in the median, but by 19 to 28 in copper, TiN and AuAl₂, and in an earlier test by 38 in VN."}, "notes": ["The spectrum is that of independent particles, without local fields or spin–orbit coupling. The free electrons' damping isn't calculated, but taken as 0.1 eV. The transitions between bands are smeared by 0.1 eV, and their lifetimes, which would smooth peaks and dips, are left out.", "A reflectance is a flat surface's at normal incidence, and the colour is that of its mirror reflection in daylight. They and ε are means over polarisations. The film is free-standing and has that mean ε, and the sunlight is AM1.5G. The sphere is far smaller than the wavelength, and a value for a range is a mean over photon energy.", "The lowest plasmon is taken as the first energy at which ε₁ rises through zero with an ε₂ under 2, or under 5 if that zero is sharp. The strongest peak of energy loss can lie far higher."], "values": {"unscreened_plasma_energy_of_free_electrons_eV": 2.25, "least_unscreened_plasma_energy_over_polarisations_eV": 2.13, "polarisation_of_plasmon_and_onset": "none, as they are those of the mean ε", "lowest_plasmon_eV": 0.82, "interband_onset_eV": null, "width_of_clear_window_above_plasmon_eV": 0.09, "reflectance_percent": {"450 nm": 32, "550 nm": 22, "633 nm": 20, "650 nm": 20}, "permittivity_at_633_nm": {"ε1": 6.9, "ε2": 0.42}, "interband_ε2": {"0.5 eV": 0.16, "0.75 eV": 0.09, "1 eV": 1.2, "1.25 eV": 0.32, "1.5 eV": 0.1, "2 eV": 0.4, "3 eV": 8.2, "5 eV": 8.8}, "colour_CIELAB": {"L*": 55, "a*": 3, "b*": -13, "C*": 14}, "sunlight_absorbed_by_an_opaque_piece_percent": 77, "daylight_through_a_10_nm_film_percent": 83, "width_of_hyperbolic_range_eV": 0.0, "absorption_of_a_small_sphere_in_water_um2_per_um3": {"400 to 700 nm": 2.5, "700 to 1350 nm": 2.0}, "mean_interband_ε2_from_800_to_2500_nm": 0.39}, "structure": {"cell": {"a": 8.902, "c": 22.539}, "sites": [["Sr", "9d", 0.5, 0, 0.5], ["Ca", "3a", 0, 0, 0], ["Y", "9e", 0.5, 0, 0], ["Te", "6c", 0, 0, 0.2561], ["Te", "18h", 0.1614, 0.8386, 0.5885]], "relaxed_in": "r²SCAN+rVV10", "starting_structure": "a calculated one from the Alexandria database"}, "ground_state": {"method": "r²SCAN+rVV10", "program": "dft", "energy_above_hull_meV_per_atom": 41, "magnetic_order": "none"}, "notes_on_the_results": {"notes": ["The free electrons' plasma energy is 2.25 eV (2.3 across c and 2.1 along c). With the transitions between bands, the lowest plasmon lies at 0.82 eV, where the mean ε₁ rises through zero and ε₂, with the free electrons' part, is 1.2. By axis, the lowest plasmons are: 0.83 eV across c and 0.81 eV along c.", "Up to 8 eV, the mean ε₂ of the transitions between bands has local peaks of 1.2 at 1.0 eV, 9.7 at 3.2 eV and 8.9 at 5.1 eV. It is already over 1 at 0.3 eV, the lowest energy that is looked at, so no onset is given. But it falls under 1 higher up. Counting only energies below 5 eV, it stays there longest from 1.04 eV, and that stretch ends at 2.65 eV. It stays under 1 from the plasmon up to 0.91 eV, which is a clear window of 0.09 eV, less than the transitions are smeared by.", "Between 0.5 and 5 eV, a small sphere of it in water absorbs with its most prominent peak at 0.70 eV, where its cross-section for each volume is 45 μm² per μm³ and ε is −3.6 + 1.6i for the polarisation that absorbs most. The sphere's plasmon needs ε₁ near −3.5 and a small ε₂.", "From 6.16 eV to 6.61 eV, ε₁ is negative for one polarisation and positive for another, and that is the widest of several such stretches. But to count as hyperbolic it has to be larger in size than ε₂ in both, and no such range is 0.05 eV wide. Within that stretch it comes nearest at 6.32 eV, where ε is −0.94 + 8.0i across c and 0.81 + 7.3i along c.", "The remaining notes are on the crystal's structure and ground state.", "The ground state's Fermi level lies about 0.5 eV above a gap of about 1.1 eV, with 1 electron between them for every 15 atoms."]}, "run_times": {"this_property": ["r²SCAN+rVV10 single point with independent-particle optics (15 atoms, 5×5×5 k-mesh, 275 bands, k·p interpolation between the k-points): 54 s on 16 vCPUs (AMD EPYC)."]}}